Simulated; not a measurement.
{"formula": "Al0.25Ir0.75F3", "space_group": "R-3c", "property": "random alloy", "of": {"alloy": "Al1-xIrxF3", "x": 0.75}, "method": {"name": "r²SCAN on a special quasirandom cell of 128 atoms, at 0 K and without the entropy of mixing; the gap is HSE06's without spin–orbit coupling, self-consistent on one k-point, plus what a dense mesh adds in the end members, and with degenerate band edges averaged", "program": "The DFT code, and icet 4.0 for the arrangement", "known_error": "In our tests on nine compounds of Pd, Pt or Ir without moments, none an oxide, fluoride or chloride, HSE06 missed the measured gap by 0.3 eV on average, either way."}, "notes": ["The distances are means over each shared site's 6 nearest atoms.", "The formation energy is relative to fcc Al, fcc Ir and F₂ molecules.", "Coordinates of k are in the reciprocal axes of the conventional cell."], "caution": "Some of these results are doubtful; see the notes after them.", "structure": {"cell": {"a": 4.904, "c": 13.474}, "sites": [[{"Al": 0.25, "Ir": 0.75}, "6b", 0, 0, 0], ["F", "18e", 0.3461, 0, 0.25]], "relaxed_in": "r²SCAN", "starting_structure": "one between the relaxed AlF3 and IrF3, both begun in the structure of AlF3, which is a measured one from the Crystallography Open Database"}, "values": {"band_gap_eV": 3.51, "band_gap_with_spin_orbit_eV": null, "gap_type": null, "bowing_at_this_x_eV": null, "end_members_gaps_in_this_structure_eV": {"AlF3": 10.52}, "mixing_energy_meV_per_atom": 21.1, "interaction_parameter_eV_per_shared_site": 0.451, "formation_energy_eV_per_atom": -2.097, "density_g_per_cm3": 7.38, "volume_Å3_per_atom": 11.69, "volume_above_vegards_law_percent": -0.5, "mean_nearest_neighbour_distances_Å": {"Al–F": 1.82, "Ir–F": 2.01}}, "ground_state": {"method": "r²SCAN", "program": "dft", "energy_above_hull_meV_per_atom": 21}, "notes_on_the_results": {"notes": ["The conduction bottom has only 45% of its weight at zone-boundary point k = (0, 0.5, 1), unlike an end member's, so the gap counts as neither direct nor indirect. It may be narrower in a larger cell.", "The gap with spin–orbit coupling has no value, since the conduction bottom's levels lie 0.04 eV apart in this cell, and the coupling moves them differently. Taken as it stands, the coupling's change of −0.11 eV would give 3.40 eV.", "The bowing has no value, since the end members' structures differ too much. Taken as they stand, the gaps would give 12.90 eV.", "That figure is of the gap from Γ to zone-boundary point k = (0, 0.5, 1), which is 14.03 eV in AlF3 and 3.23 in IrF3.", "In the form that it relaxes to, IrF3 has a gap of 3.23 eV.", "IrF3 keeps this space group, but differs much from AlF3 in its atoms' places or its cell's shape, and the mixing energy and Vegard's law are taken from that form.", "The structure is the supercell's average, in AlF3's symmetry, and the atoms lie up to 0.30 Å from its sites. A learned potential took the relaxation's first steps, and DFT finished it."]}, "run_times": {"this_property": ["r²SCAN single point, 7 runs (8 atoms): from 5 s (5×5×5 k-mesh, spin-polarised) to 8 s (128 k-points) on 4 vCPUs (AMD EPYC), summing to 47 s.", "r²SCAN relaxation, 3 runs (8 atoms): from 5 s (5×5×5 k-mesh, 6 steps) to 8 s (100 k-points, 6 steps) on 4 vCPUs (AMD EPYC), summing to 20 s.", "r²SCAN relaxation (128 atoms, 2×2×2 k-mesh, 4 steps): 81 s on 16 vCPUs (AMD EPYC).", "r²SCAN single point with band energies, 6 runs (8 atoms): from 4 s (5×5×5 k-mesh, bands at 3 k-points) to 10 s (100 k-points, bands at 90 k-points) on 4 vCPUs (AMD EPYC), summing to 36 s.", "r²SCAN single point with band energies (128 atoms, 1 k-point, bands at 5 k-points): 32 s on 16 vCPUs (AMD EPYC).", "The learned potential PET-MAD, first guess at the structure, which DFT may not use (8 atoms): 9 s on 4 vCPUs (Intel Xeon).", "The learned potential PET-MAD, relaxations of the shaken end members, with the choice of their supercell (128 atoms): 80 s on 4 vCPUs (AMD EPYC).", "HSE06 single point with band energies, 4 runs (8 atoms, bands at 3 k-points): from 9 s (4×4×4 k-mesh) to 14 s (16 k-points) on 16 vCPUs (AMD EPYC), summing to 45 s.", "icet and the learned potential PET-MAD, search for a special quasirandom structure, and its relaxation to start DFT from (128 atoms): 90 s on 4 vCPUs (AMD EPYC).", "r²SCAN+SOC single point with band energies, 2 runs (8 atoms, 16 k-points, bands at 3 k-points): 7 to 8 s each on 4 vCPUs (AMD EPYC).", "r²SCAN+SOC single point with band energies (128 atoms, 1 k-point, bands at 2 k-points): 1.9 min on 16 vCPUs (AMD EPYC).", "HSE06 single point with unfolded bands (128 atoms, 1 k-point, bands at 3 k-points): 43 min on 16 vCPUs (AMD EPYC).", "Together these used 13 vCPU-hours.", "Its runs, timed or not, include those on its pure end members."]}}